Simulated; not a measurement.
{"formula": "K2TiOS2", "space_group": "C2/c", "property": "spin–orbit splittings at the band edges", "method": {"name": "r²SCAN with spin–orbit coupling", "program": "dft", "known_error": "In our tests on 11 semiconductors with no atom heavier than tellurium, r²SCAN's split-off energies were typically 5% under the measured ones (in Carrier and Wei, arXiv:cond-mat/0403409), while its gaps are usually too narrow, and its spin splittings have had only one test against measurement (Sakano et al., arXiv:1205.3005)."}, "notes": ["The bands, and so the gap, were made self-consistent with spin–orbit coupling, with no atom moved.", "The crystal has an inversion, which with time reversal keeps every level twofold, so no band's spins are split.", "Coordinates of k are in the reciprocal axes of the conventional cell.", "The remaining notes are on the crystal's structure and ground state.", "The gap in r²SCAN is typically 20 to 30% too narrow, by our tests."], "caution": "The crystal's structure or ground state is in some doubt; see the notes after the results.", "structure": {"cell": {"a": 12.686, "b": 6.407, "c": 6.894, "beta": 103.98}, "sites": [["K", "8f", 0.1505, 0.0566, 0.122], ["Ti", "4e", 0, 0.5891, 0.25], ["O", "4e", 0, 0.8546, 0.25], ["S", "8f", 0.1311, 0.4511, 0.5295]], "relaxed_in": "r²SCAN", "starting_structure": "a calculated one from the Open Quantum Materials Database"}, "values": {"r²SCAN_gap_without_the_coupling_eV": 1.81, "r²SCAN_gap_with_the_coupling_eV": 1.81, "valence_top_at": "Γ", "conduction_bottom_at": "near k = (1, 0.11, 0)", "valence_spin_splitting_meV": 0, "valence_spin_splitting_coefficient_α_eV_Å": 0, "conduction_spin_splitting_meV": 0, "conduction_spin_splitting_coefficient_α_eV_Å": 0}, "ground_state": {"method": "r²SCAN", "program": "dft", "energy_above_hull_meV_per_atom": 48, "magnetic_order": "none"}, "notes_on_the_results": {"notes": ["Without the coupling, neither edge is a threefold level that lies clear of the other bands, so no split-off energy is given.", "The remaining notes are on the crystal's structure and ground state.", "The crystal's relaxation moved far from the starting structure."]}, "run_times": {"this_property": ["r²SCAN+SOC single point with band energies (12 atoms, 48 k-points, with a search for the band edges over many further k-points): 18 s on 16 vCPUs (Intel Xeon)."]}}